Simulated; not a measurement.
{"formula": "CsK2Sb", "space_group": "Fm-3m", "property": "point defect", "of": {"defect": "Sb vacancy"}, "method": {"name": "DD-RSH-CAM supercell at one k-point, with the atoms held where r²SCAN+rVV10 left them after a search in PBEsol, and corrected for its size", "program": "Our DFT code for the hybrid's energies, with VASP 6.6.1 for the search and the defect's orbitals, our DFT code for the band gap and the permittivities, and pydefect 0.10.1 for the correction", "known_error": "Seven anion vacancies' levels were 0.2 eV from measured ones on average. Those checks against measurement, and any on this hybrid's levels in the notes, took its energies from VASP, and weren't repeated with our DFT code's, which are used here."}, "notes": ["Charges from +3 to −1 were calculated, in a supercell of 48 atoms whose images lie 12.1 Å apart. There, at one mean-value k-point, away from Γ, VASP relaxed ten defect structures with PBEsol, and then, with r²SCAN+rVV10, the best at each charge that the defect held. A relaxation stops, often at its first step in the second functional, once it is predicted to gain under 4 meV more in the first or 8 meV in the second, and that gain is counted. One that runs out of steps may have up to 50 meV left. The size correction (after Kumagai and Oba) uses a static permittivity of 13.3.", "A shallow level's depth isn't the hybrid's own, since the model takes its mass and permittivity from the study in r²SCAN.", "The remaining notes are on the crystal's structure and ground state.", "The gap in r²SCAN+rVV10 is typically 20 to 30% too narrow, by our tests.", "With spin–orbit coupling a gap in r²SCAN+rVV10 is usually too narrow, so it needn't be nearer the real one than the gap without."], "structure": {"cell": {"a": 8.547}, "sites": [["Cs", "4a", 0, 0, 0], ["K", "8c", 0.25, 0.25, 0.25], ["Sb", "4b", 0.5, 0.5, 0.5]], "relaxed_in": "r²SCAN+rVV10", "starting_structure": "a calculated one from the Materials Project"}, "values": {"host_band_gap_eV": 2.12, "stable_charges": [2, 1, 0], "transition_levels": [{"charges": "+2/+1", "above_valence_band_eV": 0.75, "below_conduction_band_eV": 1.37}, {"charges": "+1/0", "above_valence_band_eV": 2.1, "below_conduction_band_eV": 0.01, "kind": "shallow donor"}]}, "ground_state": {"method": "r²SCAN+rVV10", "program": "our DFT code", "energy_above_hull_meV_per_atom": 0, "magnetic_order": "none"}, "notes_on_the_results": {"notes": ["VASP then ran DD-RSH-CAM on four of the defect's structures and on the perfect cell, with the atoms held. Those are the states that were stable in r²SCAN or might become so, and the hybrid hasn't tested any other charge. The valence-band top is the perfect cell's highest level, moved by r²SCAN's step from its k-point to the true top, and the gap of 2.1 eV is DD-RSH-CAM's by our DFT code. These values leave out spin–orbit coupling, which narrows the ground state's gap by 0.15 eV. DD-RSH-CAM's share of exact exchange falls from 100% at short range to 16% at long range, which is the inverse of the crystal's electronic permittivity, and is half way between at 0.4 Å. Our DFT code then ran each of VASP's DD-RSH-CAM supercells again, with its own PAW files, starting from VASP's spins, and sought no other spin. The hybrid's energies and forces, the potentials for its size corrections and the perfect cell's levels are all our DFT code's. VASP's runs give only the shapes and heights of the defect's orbitals, which decide whether a state counts, and the atoms' shares of the spin.", "As the Fermi level rises through the gap, the defect's charge goes from +2 to +1, then 0. (+2/+1) lies 0.75 eV above the valence-band top and 1.37 eV below the conduction-band bottom. (+1/0) is shallow: no deeper state of its electron was found, and a hydrogen-like model with a calculated band mass of 0.19 free-electron masses binds it by roughly 0.015 eV. No negative state was found to be stable in the gap.", "Counting from the valence-band top, the study from r²SCAN+rVV10's energies, in HSE06's gap of 1.8 eV, has (+2/+1) at 0.55 eV; (+1/0) shallow, about 0.015 eV from the conduction-band bottom by a hydrogen-like model. That puts (+2/+1) 1.22 eV below HSE06's conduction-band bottom.", "At a charge of +2, with one unpaired electron, its 8 nearest K (at first 3.70 Å away) move about 0.2 Å outwards, and its 6 nearest Cs (at first 4.27 Å away) move about 0.2 Å outwards. At a charge of +1, its 8 nearest K (at first 3.70 Å away) move about 0.05 Å outwards, and its 6 nearest Cs (at first 4.27 Å away) move about 0.2 Å outwards."]}, "run_times": {"this_property": ["Our DFT code, r²SCAN DFPT permittivity and Born charges with their ground state (4 atoms, 5×5×5 k-mesh, further k-points of its own for the field's response): 33 s on 4 vCPUs (AMD EPYC).", "Our DFT code, RPA@r²SCAN dielectric matrix at one q-point with its ground state (4 atoms, 4 k-points, 651 empty bands, 150 eV screening cutoff): 9 s on 16 vCPUs (AMD EPYC).", "Our DFT code, DD-RSH-CAM single point (4 atoms, 4×4×4 k-mesh): 16 s on 16 vCPUs (AMD EPYC).", "Our DFT code, DD-RSH-CAM's screened stand-in single point with band energies (4 atoms, 4×4×4 k-mesh, bands at 1 k-point): 11 s on 16 vCPUs (AMD EPYC).", "Our DFT code, r²SCAN single point, 2 runs (4 atoms): 3 s (4×4×4 k-mesh) and 3 s (6×6×6 k-mesh) on 4 vCPUs (AMD EPYC).", "Our DFT code, r²SCAN single point with band energies, 2 runs (4 atoms, 4×4×4 k-mesh): 3 s (bands at 11 k-points) and 4 s (bands at 32 k-points) on 4 vCPUs (AMD EPYC).", "Our DFT code, HSE06 single point with band energies (4 atoms, 4×4×4 k-mesh, bands at 1 k-point): 14 s on 16 vCPUs (AMD EPYC).", "Our DFT code, r²SCAN single point with band energies (4 atoms, 5×5×5 k-mesh, bands at 4 k-points): 5 s on 4 vCPUs (AMD EPYC).", "Our DFT code, r²SCAN DFPT Γ-point phonons, permittivity and Born charges with their ground state (4 atoms, 5×5×5 k-mesh, further k-points of its own for the field's response): 35 s on 4 vCPUs (AMD EPYC).", "pydefect, finite-size charge corrections, 17 runs: 2 to 3 s each on 4 vCPUs, summing to 40 s.", "Our DFT code, DD-RSH-CAM single point of a supercell, 5 runs (1 k-point): from 91 s (47 atoms) to 15 min (47 atoms, spin-polarised) on 4 vCPUs (Intel Xeon), summing to 39 min.", "Its runs, timed or not, include those on the perfect crystal, and the semilocal search for the defect's structures."]}}